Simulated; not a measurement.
{"formula": "La2Rh3Ir2B4", "space_group": "Fmmm", "property": "Mössbauer parameters", "of": {"nucleus": "193Ir"}, "method": {"name": "r²SCAN", "program": "dft", "known_error": "These runs use's own PAW data, which differ from the ground state's."}, "notes": ["Spin–orbit coupling is left out, which can move the gradients at and beside Ir. In our tests it moved some heavy elements' by next to nothing, and Bi's in Bi₂Se₃ by over half."], "values": {"sites": {"Ir": {"isomer_shift_mm_per_s": 0.93, "quadrupole_splitting_mm_per_s": 2.88, "Vzz_1e21_V_per_m2": 18.5, "asymmetry": 0.23, "Vzz_axis": "along b"}}}, "structure": {"cell": {"a": 5.522, "b": 10.118, "c": 11.323}, "sites": [["La", "8i", 0, 0, 0.3587], ["Rh", "4a", 0, 0, 0], ["Rh", "8e", 0.25, 0.25, 0], ["Ir", "8f", 0.25, 0.25, 0.25], ["B", "16m", 0, 0.1612, 0.1308]], "relaxed_in": "r²SCAN", "starting_structure": "a calculated one, made by putting other elements into a structure from the Materials Project or the Crystallography Open Database and relaxing it with the learned potential PET-OMat"}, "ground_state": {"method": "r²SCAN", "program": "dft", "energy_above_hull_meV_per_atom": 2, "magnetic_order": "none"}, "notes_on_the_results": {"notes": ["The parameters are for atoms at rest. Velocities are for the γ ray of 73 keV. The splitting has the sign of eQVzz, for the ground level's tabulated quadrupole moment Q of +751 mb (Stone, IAEA, INDC(NDS)-0833, 2021).", "By Löwdin's projections in the DFT code, Ir's d orbitals hold 7.79 electrons, and dxy + dx²−y² − (dxz + dyz)/2 − dz² is −0.30, with z along the axis of Vzz. These counts move charge from anions to cations, so they compare only between sites with like neighbours, and to about 0.03 electron. A positive imbalance makes Vzz more positive, but uneven p orbitals, which aren't counted, often outweigh it.", "The isomer shift is against Ir metal, from the density at the nucleus by a straight line that is fitted to the measured shifts of 7 sites. So few sites make the known error itself unsure, and five of them are complex ions, which we calculated in salts of our own choice."]}, "run_times": {"this_property": ["r²SCAN single point with electric field gradients (11 atoms, 1,372 k-points): 1.8 min on 4 vCPUs (Intel Xeon).", "r²SCAN single point with electric field gradients on a coarser k-mesh as a check (11 atoms, 640 k-points): 55 s on 4 vCPUs (Intel Xeon).", "r²SCAN single point (11 atoms, 640 k-points): 13 s on 16 vCPUs (AMD EPYC).", "Together these used 14 vCPU-minutes."]}}